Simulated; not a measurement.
{"formula": "SrAgGa2", "space_group": "Cmcm", "property": "Bader charges", "method": {"name": "r²SCAN, with Bader's analysis of the density", "program": "our DFT code", "known_error": "In our tests on over 100 crystals, our DFT code's and VASP's mean charges of an element differed by 0.01 e in the median, and by about 0.3 e at most, in perchlorates, where our DFT code's match a calculation with all the electrons."}, "notes": ["A Bader charge is not an oxidation state: in a salt it's usually smaller, and in an alloy it also counts how the atoms share the space.", "Our own script averages the atoms' charges, and gives any maximum of the density on a bond between two like atoms of a non-metal or metalloid to those atoms.", "Electrons between the atoms, as in an electride, count as an atom's unless the density has a maximum there."], "structure": {"cell": {"a": 4.743, "b": 10.693, "c": 6.933}, "sites": [["Sr", "4c", 0, 0.1001, 0.25], ["Ag", "4c", 0, 0.8022, 0.25], ["Ga", "8f", 0, 0.3833, 0.0648]], "relaxed_in": "r²SCAN", "starting_structure": "a calculated one from the Alexandria database"}, "values": {"mean_charges_e": {"Sr": 1.35, "Ag": -0.61, "Ga": -0.37}, "mean_basin_volumes_Å3": {"Sr": 18.7, "Ag": 24.1, "Ga": 22.5}}, "ground_state": {"method": "r²SCAN", "program": "our DFT code", "energy_above_hull_meV_per_atom": 72, "magnetic_order": "none"}, "run_times": {"this_property": ["Our DFT code, r²SCAN single point with Bader charges (8 atoms, 576 k-points): 34 s on 4 vCPUs (AMD EPYC)."]}}